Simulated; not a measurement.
{"formula": "V2AlC", "space_group": "P6_3/mmc", "property": "sound speeds, the Debye temperature, and rough estimates of the thermal conductivity", "method": {"name": "Christoffel's equation for sound, starting from the crystal as relaxed in r²SCAN", "program": "VASP 6.6.1", "run_in": "r²SCAN", "by_quantity": ["Debye temperature, longitudinal speed of sound, transverse speed of sound: r²SCAN, from the elastic constants"], "in_general": "The elastic constants, from strained cells in the ground state's own method, give the speeds and the Debye temperature. Cahill's model gives the conductivity of a glass, and Slack's formula a rough one for the crystal, with no scattering calculated and the anharmonicity guessed from Poisson's ratio. In our test on 51 measured crystals, with r²SCAN's elastic constants, Slack's was typically off by a factor of 2.6, either way. The ground state's own program gives the stresses. Our own scripts fit the elastic constants to them, and apply the published formulas."}, "structure": {"cell": {"a": 2.885, "c": 13.113}, "sites": [["V", "4f", "1/3", "2/3", 0.5856], ["Al", "2c", "1/3", "2/3", 0.25], ["C", "2a", 0, 0, 0]], "relaxed_in": "r²SCAN", "starting_structure": "a calculated one from the Materials Project"}, "values": {"longitudinal_sound_speed_of_a_polycrystal_in_km/s": 8.65, "shear_sound_speed_of_a_polycrystal_in_km/s": 5.29, "Debye_mean_of_the_sound_speeds_in_km/s": 5.83, "highest_sound_speed_in_any_direction_in_km/s": 8.86, "lowest_sound_speed_in_any_direction_in_km/s": 4.92, "acoustic_impedance_of_a_polycrystal_in_MRayl": 42.8, "Debye_temperature_from_the_elastic_constants_in_K": 762, "least_lattice_thermal_conductivity_at_300_K_by_Cahill's_model_in_W/(m_K)": 1.48, "lattice_thermal_conductivity_at_300_K_by_Slack's_formula_in_W/(m_K)": null}, "notes_on_the_results": {"notes": ["Sound, from the elastic constants by VASP's r²SCAN: in a polycrystal 8.65 km/s lengthwise and 5.29 in shear, from a bulk modulus of 186 GPa, a shear modulus of 138 GPa and a density of 4.95 g/cm³. Its acoustic impedance is 42.8 MRayl.", "The three waves' speeds in km/s are 8.45, 5.65 and 5.18 along a; 8.37, 5.65 and 5.65 along c. Over all directions they range from 4.92 to 8.86.", "Debye temperature: 762 K, from a mean speed of 5.83 km/s, which is over the single crystal's directions and weights the slowest waves most.", "Cahill's model gives 1.48 W/(m K) at 300 K for the conductivity that its lattice would have as a glass, which is roughly the least that it could have.", "In r²SCAN it is a metal, whose electrons carry and scatter heat, so Slack's estimate is left out."]}, "run_times": {"this_calculation": ["The learned potential PET-OMat, finite-difference Hessian to precondition DFT's relaxation, 4 runs (8 atoms): 7 to 9 s each on 4 vCPUs (AMD EPYC), summing to 32 s.", "VASP, r²SCAN relaxation in a fixed cell for the elastic constants, 2 runs (8 atoms, 3,174 k-points): 7.3 min (2 steps) and 13 min (3 steps) on 16 vCPUs.", "VASP, r²SCAN relaxation in a fixed cell for the elastic constants, 2 runs (8 atoms, 3,174 k-points, 3 steps): 29 to 33 min each on 32 vCPUs.", "Together these used 39 vCPU-hours."]}}